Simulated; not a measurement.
{"formula": "DyNiSi2", "space_group": "Cmcm", "property": "optical response and colour of a metal", "method": {"name": "r²SCAN", "program": "our DFT code", "known_error": "In our tests on 21 metals, its reflectance near 633 nm missed the measured one by 4 percentage points in the median, but by 19 to 28 in copper, TiN and AuAl₂, and in an earlier test by 38 in VN."}, "notes": ["The spectrum is that of independent particles, without local fields or spin–orbit coupling. The free electrons' damping isn't calculated, but taken as 0.1 eV. The transitions between bands are smeared by 0.1 eV, and their lifetimes, which would smooth peaks and dips, are left out.", "A reflectance is a flat surface's at normal incidence, and the colour is that of its mirror reflection in daylight. They and ε are means over polarisations. The film is free-standing and has that mean ε, and the sunlight is AM1.5G. The sphere is far smaller than the wavelength, and a value for a range is a mean over photon energy.", "The 4f electrons of Dy are held in the core, so every transition from or to them is missing.", "The lowest plasmon is taken as the first energy at which ε₁ rises through zero with an ε₂ under 2, or under 5 if that zero is sharp. The strongest peak of energy loss can lie far higher. Over 8 eV ε₁ often grazes zero, so the plasmon can be many eV wide, and another zero could have counted. Its energy hasn't been tested against measurement.", "The remaining notes are on the crystal's structure and ground state.", "Dy is calculated as trivalent, with its 4f electrons held in the core, so their moment and levels are left out. Its PAW file is pslibrary's, regenerated with an added f projector that was set by agreement with VASP."], "values": {"unscreened_plasma_energy_of_free_electrons_eV": 4.85, "least_unscreened_plasma_energy_over_polarisations_eV": 3.94, "polarisation_of_plasmon_and_onset": "along c", "lowest_plasmon_eV": 17.22, "interband_onset_eV": null, "reflectance_percent": {"450 nm": 46, "550 nm": 50, "633 nm": 48, "650 nm": 48}, "permittivity_at_633_nm": {"ε1": 4.6, "ε2": 18}, "interband_ε2": {"0.5 eV": 40, "0.75 eV": 22, "1 eV": 16, "1.25 eV": 16, "1.5 eV": 17, "2 eV": 18, "3 eV": 14, "5 eV": 9.4}, "colour_CIELAB": {"L*": 75, "a*": 0, "b*": 3, "C*": 3}, "sunlight_absorbed_by_an_opaque_piece_percent": 46, "daylight_through_a_10_nm_film_percent": 27, "width_of_hyperbolic_range_eV": 0.0, "absorption_of_a_small_sphere_in_water_um2_per_um3": {"400 to 700 nm": 15, "700 to 1350 nm": 7.6}, "mean_interband_ε2_from_800_to_2500_nm": 20}, "structure": {"cell": {"a": 3.974, "b": 16.316, "c": 3.954}, "sites": [["Dy", "4c", 0, 0.1063, 0.25], ["Ni", "4c", 0, 0.3221, 0.25], ["Si", "4c", 0, 0.4598, 0.25], ["Si", "4c", 0, 0.7497, 0.25]], "relaxed_in": "r²SCAN", "starting_structure": "a calculated one from the Materials Project"}, "ground_state": {"method": "r²SCAN", "program": "our DFT code", "energy_above_hull_meV_per_atom": 0, "magnetic_order_without_4f_moments": "none"}, "notes_on_the_results": {"notes": ["The free electrons' plasma energy is 4.85 eV (5.1 along a, 3.9 along b and 5.3 along c). The plasmon is given for light polarised along c, where the crystal conducts best. That polarisation's ε₁ first rises through zero at 1.88 eV, but with an ε₂ of 17 that is too damped to count as a plasmon. The lowest zero that is sharp, or has little loss, is the plasmon at 17.22 eV.", "For light polarised along c, the ε₂ of the transitions between bands is already over 1 at 0.3 eV, the lowest energy that is looked at, so no onset is given. A clear window, in which it stays under 1 just above the plasmon, is looked for only where the plasmon lies under 5 eV.", "At 633 nm, depending on the polarisation, it reflects 46% along a, 48% along b and 51% along c, a contrast of 5 points.", "The absorption of a small sphere of it in water has no strong, clear peak between 0.5 and 5 eV, but rises to 50 μm² per μm³ by 5 eV. The sphere's plasmon needs ε₁ near −3.5 and a small ε₂.", "From 4.19 eV to 5.60 eV, ε₁ is negative for one polarisation and positive for another, and that is the widest of several such stretches. But to count as hyperbolic it has to be larger in size than ε₂ in both, and no such range is 0.05 eV wide. Within that stretch it comes nearest at 5.08 eV, where ε is 1.8 + 9.1i along a, −1.7 + 8.5i along b and −0.17 + 11i along c."]}, "run_times": {"this_property": ["Our DFT code, r²SCAN single point with independent-particle optics (8 atoms, 448 k-points, 59 empty bands): 12 min on 4 vCPUs (AMD EPYC)."]}}